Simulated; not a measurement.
{"formula": "SrCdF4", "space_group": "I4_1/a", "property": "spin–orbit splittings at the band edges", "method": {"name": "r²SCAN with spin–orbit coupling", "program": "dft", "known_error": "In our tests on 11 semiconductors with no atom heavier than tellurium, r²SCAN's split-off energies were typically 5% under the measured ones (in Carrier and Wei, arXiv:cond-mat/0403409), while its gaps are usually too narrow, and its spin splittings have had only one test against measurement (Sakano et al., arXiv:1205.3005)."}, "notes": ["The bands, and so the gap, were made self-consistent with spin–orbit coupling, with no atom moved.", "The crystal has an inversion, which with time reversal keeps every level twofold, so no band's spins are split.", "Coordinates of k are in the reciprocal axes of the conventional cell.", "The remaining notes are on the crystal's structure and ground state.", "The gap of a halide in r²SCAN is typically 25 to 35% too narrow, by our tests."], "values": {"r²SCAN_gap_without_the_coupling_eV": 5.03, "r²SCAN_gap_with_the_coupling_eV": 5.02, "valence_top_at": "near k = (0.33, 0, 1)", "conduction_bottom_at": "Γ", "valence_spin_splitting_meV": 0, "valence_spin_splitting_coefficient_α_eV_Å": 0, "conduction_spin_splitting_meV": 0, "conduction_spin_splitting_coefficient_α_eV_Å": 0}, "structure": {"origin_choice": 2, "cell": {"a": 5.603, "c": 11.125}, "sites": [["Sr", "4a", 0, 0.25, 0.125], ["Cd", "4b", 0, 0.25, 0.625], ["F", "16f", 0.2456, 0.0156, 0.7476]], "relaxed_in": "r²SCAN", "starting_structure": "a calculated one, made by putting other elements into a structure from the Materials Project or the Crystallography Open Database and relaxing it with the learned potential PET-OMat"}, "ground_state": {"method": "r²SCAN", "program": "dft", "energy_above_hull_meV_per_atom": 22, "magnetic_order": "none"}, "notes_on_the_results": {"notes": ["Without the coupling, neither edge is a threefold level that lies clear of the other bands, so no split-off energy is given.", "The remaining notes are on the crystal's structure and ground state.", "The crystal's structure is within 0.1 Å of space group I4_1/amd."]}, "run_times": {"this_property": ["r²SCAN+SOC single point with band energies (12 atoms, 4×4×4 k-mesh, with a search for the band edges over many further k-points): 12 s on 16 vCPUs (Intel Xeon)."]}}